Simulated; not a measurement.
{"formula": "MnPdPtIn", "space_group": "I-4m2", "property": "a calculation that gave no result", "of": {"calculation": "magnetocrystalline anisotropy", "settings": {"functional": "r2SCAN", "self-consistent": false}}, "method": {"name": "magnetocrystalline anisotropy, for the crystal as relaxed in r²SCAN", "program": "dft"}, "notes": ["The remaining notes are on the crystal's structure and ground state.", "r²SCAN can give a metal moments that are too large, or that the real one lacks, and can choose the wrong order."], "caution": "The crystal's structure or ground state is in some doubt; see the notes after the results.", "structure": {"cell": {"a": 4.66, "c": 5.991}, "sites": [["Mn", "2a", 0, 0, 0], ["Pd", "2c", 0, 0.5, 0.25], ["Pt", "2d", 0, 0.5, 0.75], ["In", "2b", 0, 0, 0.5]], "relaxed_in": "r²SCAN", "starting_structure": "a calculated one from the Alexandria database"}, "ground_state": {"method": "r²SCAN", "program": "dft", "energy_above_hull_meV_per_atom": 59, "magnetic_order": "antiferromagnetic"}, "notes_on_the_results": {"notes": ["The anisotropy is not settled, since spin–orbit coupling cants the spins or mixes the levels too strongly for second variation to hold. Second variation gives K = 4.94 MJ/m³, which isn't given as a value. Spin–orbit coupling is added to the collinear state by second variation. In r²SCAN the spin moments within atomic spheres are Mn ±4.20 μB. The finest k-mesh has 1,728 points, with 146 empty bands and a smearing of 0.1 eV.", "The remaining notes are on the crystal's structure and ground state.", "The crystal's relaxation began in space group F-43m with 4 atoms in the primitive cell, and didn't keep that symmetry.", "A non-collinear magnetic order, of which none was calculated, is likely to be lower."]}, "run_times": {"this_calculation": ["r²SCAN single point with force-theorem magnetic anisotropy, 2 runs (16 atoms, 6×6×6 k-mesh, spin-polarised): 64 s and 4.3 min (12×12×12 k-mesh for the non-self-consistent bands) on 16 vCPUs (AMD EPYC).", "pymatgen, Ewald sums of magnetic dipoles: 1 s on 4 vCPUs (AMD EPYC).", "Together these used 86 vCPU-minutes."]}}